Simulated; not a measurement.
{"material": "Ag(111) on Nb₂O₅(100) (B-type pentoxide structure)", "family": "metal films on oxides and halides", "design": {"metal": "Ag(111)", "substrate": "Nb2O5(100)"}, "interface": "Ag(111) on Nb₂O₅(100) (B-type pentoxide structure)", "metal_structure": "fcc", "model": "A clean film on a clean face, at 0 K. It is strained to a common cell with at least six of its atoms to a layer, and never to a smaller one or a multiple of that, even where the two lattices match, so it usually meets the face at many different sites. The work of adhesion is the work to part them, or twice the metal's surface energy if that is less. The contact angle follows from it by the Young–Dupré equation.", "method": "r²SCAN+rVV10 with PAW at 450 eV, in the DFT code. The learned potential PET-MAD searched for the face's reconstruction and the film's placing, and DFT relaxed the lowest that it found, with the ceramic's lower half held and the film's outer layers rigid. There is no dipole correction. Each material's crystal and surface energy, and an insulator's band edges, were calculated once beforehand, and aren't among this design's timed runs.", "check_against_measurements": {"summary": "The work of adhesion was compared with published wetting, mostly read at second hand (Harding 1970, Ogino 1973, Li 1992, Gladkikh 2015, and others). Nearly all is of liquid drops, whose works were divided by 0.78, the median ratio of the liquids' measured tensions to the calculated surface energies. On 46 pairs, changes were 0.73 J/m² off, against 0.84 for predicting none, but changes of substrate alone were no better than predicting none, and Fe, Co and Ni on silica came out about 1 J/m² too low. So the least change is supported only for a change of metal. A single contact angle, fitted to all pairs, does better, at 0.60. Pairs that reacted in the laboratory were left out, though some are allowed here, such as Ti on MgO. The angle was not scored, and the height and the barrier are unchecked. Three pairs that were found later, on Y₂O₃ and BaTiO₃, were missed by 0.4 to 0.6 J/m², and leave those figures nearly as they are. Only 16 of the listed crystals were compared, so the rest are unchecked, as are films of Sb, Bi and compounds.", "properties": {"work of adhesion": {"bar": "missed, with an error in a change of 0.73 J/m² where at most 0.45 was allowed, and 73% of signs right where 80% were needed", "least_change_taken_as_resolved": "0.8 J/m²"}}, "failed": {"a work of adhesion's change between two substrates": "an error in a change of 0.68 J/m², against a bar of 0.45 and 0.60 for predicting no change"}}, "warnings": ["A barrier below about 1 eV may be no barrier at all, since r²SCAN's Fermi level stops near its own conduction edge, which lies up to 0.8 eV below HSE06's.", "There is no Hubbard U, and no spin unless the metal is a magnet, so electrons that pass to the oxide's cations are poorly described."], "work_of_adhesion_J_per_m2": 0.66, "work_to_part_J_per_m2": 0.66, "work_to_part_before_sides_relax_J_per_m2": 0.73, "work_to_part_by_PET_MAD_J_per_m2": 0.49, "given_back_as_sides_relax_J_per_m2": {"film": 0.01, "ceramic": 0.07}, "contact_angle_degrees": 118, "metal_surface_energy_J_per_m2": 1.24, "ceramic_surface_energy_mean_of_both_faces_J_per_m2": 1.17, "first_layer_above_highest_ceramic_atom_angstrom": 2.31, "first_layer_to_nearest_ceramic_atom": {"Ag–O": {"least_angstrom": 2.4, "mean_angstrom": 2.79, "film_atoms": 15, "film_atoms_near_the_least": 8, "near_means_within_angstrom": 0.35}, "Ag–Nb": {"least_angstrom": 3.28, "mean_angstrom": 3.49, "film_atoms": 15, "film_atoms_near_the_least": 13, "near_means_within_angstrom": 0.35}}, "in_the_top_angstrom_of_a_cell_of_the_bare_face": "4 O and 2 Nb", "area_angstrom2": 108.0, "film_principal_strains": [0.0434, -0.0401], "angle_as_laid_between_film_shortest_in_plane_bond_and_face_shortest_repeat_degrees": 7.2, "k_mesh": [4, 2, 1], "electron_barrier_with_HSE06_edges_eV": 0.34, "ceramic_HSE06_gap_on_its_mesh_eV": 4.18, "barrier_range_over_the_middle_atoms_eV": 0.1, "barrier_definition": "The bulk's HSE06 conduction edge, lined up on the electrostatic potential at the slab's middle atoms, less the slab's r²SCAN+rVV10 Fermi level. The range is the span of those atoms' line-ups. That span is between single sites of a thin, relaxed slab, and isn't the mean's error. In 173 test designs the innermost atoms alone moved the mean by at most about 0.25 eV.", "bulk_HSE06_and_r2SCAN_edges_seconds_on_16_CPUs": 34, "crystals": ["Nb₂O₅ is indexed in C2/c, with a = 12.775 Å, b = 4.868 Å, c = 5.549 Å, β = 105.1°, as DFT relaxed it. It started from the Crystallography Open Database's entry 1528678, which PET-MAD relaxed first."], "structure_relaxed_by_PET_MAD": {"cell_angstrom": [[4.868, 5.549, 0.0], [-9.736, 11.097, 0.0], [0.0, 0.0, 31.849]], "elements": ["O", "O", "O", "O", "O", "O", "O", "O", "Nb", "Nb", "Nb", "Nb", "Nb", "Nb", "Nb", "Nb", "O", "O", "O", "O", "O", "O", "O", "O", "O", "O", "O", "O", "O", "O", "O", "O", "O", "O", "O", "O", "O", "O", "O", "O", "Nb", "Nb", "Nb", "Nb", "Nb", "Nb", "Nb", "Nb", "O", "O", "O", "O", "O", "O", "O", "O", "O", "O", "O", "O", "O", "O", "O", "O", "Nb", "Nb", "Nb", "Nb", "Nb", "Nb", "Nb", "Nb", "O", "O", "O", "O", "O", "O", "O", "O", "O", "O", "O", "O", "O", "O", "O", "O", "O", "O", "O", "O", "O", "O", "O", "O", "Nb", "Nb", "Nb", "Nb", "Nb", "Nb", "Nb", "Nb", "O", "O", "O", "O", "O", "O", "O", "O", "Ag", "Ag", "Ag", "Ag", "Ag", "Ag", "Ag", "Ag", "Ag", "Ag", "Ag", "Ag", "Ag", "Ag", "Ag", "Ag", "Ag", "Ag", "Ag", "Ag", "Ag", "Ag", "Ag", "Ag", "Ag", "Ag", "Ag", "Ag", "Ag", "Ag", "Ag", "Ag", "Ag", "Ag", "Ag", "Ag", "Ag", "Ag", "Ag", "Ag", "Ag", "Ag", "Ag", "Ag", "Ag", "Ag", "Ag", "Ag", "Ag", "Ag", "Ag", "Ag", "Ag", "Ag", "Ag", "Ag", "Ag", "Ag", "Ag", "Ag"], "positions_angstrom": [[-0.161, 9.005, 5.5], [-5.029, 9.005, 5.5], [-5.029, 14.554, 5.5], [-0.161, 3.456, 5.5], [-4.705, 6.231, 5.501], [-4.705, 11.78, 5.501], [0.163, 0.683, 5.501], [0.163, 6.231, 5.501], [-3.788, 10.16, 6.29], [-8.656, 10.16, 6.29], [1.08, 4.612, 6.29], [-3.788, 4.612, 6.29], [-1.082, 7.386, 6.291], [-5.95, 7.386, 6.291], [-5.95, 12.934, 6.291], [-1.082, 1.837, 6.291], [-2.546, 8.746, 6.31], [-7.414, 8.746, 6.31], [2.322, 3.198, 6.31], [-2.546, 3.198, 6.31], [-2.32, 5.971, 6.31], [-2.32, 11.52, 6.31], [-7.188, 11.52, 6.31], [2.548, 5.971, 6.31], [-0.503, 7.501, 8.089], [-5.371, 7.501, 8.089], [-5.371, 13.049, 8.089], [-0.503, 1.952, 8.089], [-4.365, 10.275, 8.088], [-4.365, 15.823, 8.088], [0.503, 4.726, 8.088], [0.503, 10.275, 8.088], [-2.711, 6.636, 9.42], [-2.711, 12.185, 9.42], [-7.579, 12.185, 9.42], [2.157, 6.636, 9.42], [-2.157, 9.411, 9.42], [-7.025, 9.411, 9.42], [2.711, 3.862, 9.42], [-2.157, 3.862, 9.42], [-1.182, 7.946, 9.815], [-6.05, 7.946, 9.815], [-6.05, 13.495, 9.815], [-1.182, 2.398, 9.815], [-3.686, 10.72, 9.814], [-8.554, 10.72, 9.814], [1.182, 5.172, 9.814], [-3.686, 5.172, 9.814], [-0.35, 6.066, 10.628], [-5.218, 6.066, 10.628], [-5.218, 11.615, 10.628], [-0.35, 0.518, 10.628], [-4.518, 8.84, 10.628], [-4.518, 14.389, 10.628], [0.35, 3.292, 10.628], [0.35, 8.84, 10.628], [-2.091, 7.78, 11.749], [-2.091, 13.326, 11.746], [-6.959, 13.328, 11.75], [2.779, 7.775, 11.744], [-2.78, 10.553, 11.749], [-7.648, 10.555, 11.747], [2.089, 5.005, 11.748], [-2.78, 5.006, 11.744], [-1.235, 5.883, 12.5], [-1.231, 11.43, 12.496], [-6.103, 11.432, 12.501], [3.636, 5.882, 12.499], [-3.637, 8.66, 12.503], [-3.637, 14.204, 12.496], [1.231, 3.112, 12.502], [1.232, 8.655, 12.492], [-0.279, 9.975, 12.95], [-5.149, 9.977, 12.95], [-5.147, 15.524, 12.95], [-0.278, 4.43, 12.949], [-4.591, 7.205, 12.95], [-4.593, 12.751, 12.95], [0.277, 1.656, 12.951], [0.277, 7.202, 12.948], [-2.959, 9.108, 14.314], [-7.814, 9.106, 14.297], [1.913, 3.565, 14.312], [-2.92, 3.561, 14.279], [-1.93, 6.327, 14.298], [-1.927, 11.891, 14.292], [-6.797, 11.878, 14.303], [2.94, 6.331, 14.298], [-4.723, 10.73, 16.046], [-4.717, 16.282, 16.028], [0.127, 5.168, 16.094], [0.12, 10.707, 15.987], [-0.137, 7.943, 15.983], [-5.004, 7.939, 16.088], [-5.037, 13.507, 16.026], [-0.148, 2.41, 16.03], [-3.533, 9.222, 16.061], [-3.538, 14.759, 16.035], [1.339, 3.666, 16.058], [1.336, 9.209, 16.012], [-1.335, 6.442, 16.038], [-1.332, 11.981, 16.033], [-6.208, 11.992, 16.044], [3.535, 6.446, 16.038], [-2.56, 7.661, 16.93], [-2.629, 13.169, 16.892], [-7.48, 13.188, 16.927], [2.267, 7.662, 16.905], [-2.263, 10.414, 16.932], [-7.131, 10.395, 16.911], [2.602, 4.889, 16.914], [-2.323, 4.893, 16.912], [-4.871, 14.686, 19.327], [-0.922, 17.667, 19.381], [-1.909, 15.109, 19.2], [-6.823, 16.832, 19.276], [-2.919, 19.798, 19.304], [-3.924, 17.251, 19.202], [-8.777, 19.066, 19.246], [-4.866, 22.025, 19.284], [-5.828, 19.436, 19.224], [-10.685, 21.354, 19.185], [-6.815, 24.305, 19.256], [-7.784, 21.68, 19.231], [-12.654, 23.615, 19.206], [-8.77, 26.568, 19.347], [-9.709, 23.96, 19.27], [-3.45, 15.64, 21.608], [-4.399, 13.043, 21.657], [-0.552, 16.006, 21.67], [-5.422, 17.841, 21.597], [-6.403, 15.256, 21.665], [-2.512, 18.221, 21.66], [-7.362, 20.077, 21.604], [-8.336, 17.484, 21.632], [-4.455, 20.435, 21.626], [-9.293, 22.295, 21.58], [-10.281, 19.713, 21.58], [-6.399, 22.674, 21.612], [-11.253, 24.533, 21.59], [-12.195, 21.947, 21.61], [-8.313, 24.895, 21.645], [-2.075, 16.601, 23.996], [-3.049, 14.011, 23.996], [-4.022, 11.422, 23.996], [-4.022, 18.82, 23.996], [-4.996, 16.231, 23.996], [-5.97, 13.641, 23.996], [-5.97, 21.04, 23.996], [-6.943, 18.45, 23.996], [-7.917, 15.861, 23.996], [-7.917, 23.259, 23.996], [-8.891, 20.67, 23.996], [-9.864, 18.08, 23.996], [-9.864, 25.478, 23.996], [-10.838, 22.889, 23.996], [-11.812, 20.3, 23.996], [-4.672, 14.628, 26.349], [-0.777, 17.587, 26.349], [-1.751, 14.998, 26.349], [-6.619, 16.847, 26.349], [-2.724, 19.806, 26.349], [-3.698, 17.217, 26.349], [-8.566, 19.067, 26.349], [-4.672, 22.026, 26.349], [-5.645, 19.437, 26.349], [-10.513, 21.286, 26.349], [-6.619, 24.245, 26.349], [-7.592, 21.656, 26.349], [-12.46, 23.506, 26.349], [-8.566, 26.465, 26.349], [-9.54, 23.876, 26.349]]}, "structure_relaxed_by_DFT": {"cell_angstrom": [[4.868, 5.549, 0.0], [-9.736, 11.097, 0.0], [0.0, 0.0, 31.849]], "elements": ["O", "O", "O", "O", "O", "O", "O", "O", "Nb", "Nb", "Nb", "Nb", "Nb", "Nb", "Nb", "Nb", "O", "O", "O", "O", "O", "O", "O", "O", "O", "O", "O", "O", "O", "O", "O", "O", "O", "O", "O", "O", "O", "O", "O", "O", "Nb", "Nb", "Nb", "Nb", "Nb", "Nb", "Nb", "Nb", "O", "O", "O", "O", "O", "O", "O", "O", "O", "O", "O", "O", "O", "O", "O", "O", "Nb", "Nb", "Nb", "Nb", "Nb", "Nb", "Nb", "Nb", "O", "O", "O", "O", "O", "O", "O", "O", "O", "O", "O", "O", "O", "O", "O", "O", "O", "O", "O", "O", "O", "O", "O", "O", "Nb", "Nb", "Nb", "Nb", "Nb", "Nb", "Nb", "Nb", "O", "O", "O", "O", "O", "O", "O", "O", "Ag", "Ag", "Ag", "Ag", "Ag", "Ag", "Ag", "Ag", "Ag", "Ag", "Ag", "Ag", "Ag", "Ag", "Ag", "Ag", "Ag", "Ag", "Ag", "Ag", "Ag", "Ag", "Ag", "Ag", "Ag", "Ag", "Ag", "Ag", "Ag", "Ag", "Ag", "Ag", "Ag", "Ag", "Ag", "Ag", "Ag", "Ag", "Ag", "Ag", "Ag", "Ag", "Ag", "Ag", "Ag", "Ag", "Ag", "Ag", "Ag", "Ag", "Ag", "Ag", "Ag", "Ag", "Ag", "Ag", "Ag", "Ag", "Ag", "Ag"], "positions_angstrom": [[-0.161, 9.005, 5.5], [-5.029, 9.005, 5.5], [-5.029, 14.554, 5.5], [-0.161, 3.456, 5.5], [-4.705, 6.231, 5.501], [-4.705, 11.78, 5.501], [0.163, 0.683, 5.501], [0.163, 6.231, 5.501], [-3.788, 10.16, 6.29], [-8.656, 10.16, 6.29], [1.08, 4.612, 6.29], [-3.788, 4.612, 6.29], [-1.082, 7.386, 6.291], [-5.95, 7.386, 6.291], [-5.95, 12.934, 6.291], [-1.082, 1.837, 6.291], [-2.546, 8.746, 6.31], [-7.414, 8.746, 6.31], [2.322, 3.198, 6.31], [-2.546, 3.198, 6.31], [-2.32, 5.971, 6.31], [-2.32, 11.52, 6.31], [-7.188, 11.52, 6.31], [2.548, 5.971, 6.31], [-0.503, 7.501, 8.089], [-5.371, 7.501, 8.089], [-5.371, 13.049, 8.089], [-0.503, 1.952, 8.089], [-4.365, 10.275, 8.088], [-4.365, 15.823, 8.088], [0.503, 4.726, 8.088], [0.503, 10.275, 8.088], [-2.711, 6.636, 9.42], [-2.711, 12.185, 9.42], [-7.579, 12.185, 9.42], [2.157, 6.636, 9.42], [-2.157, 9.411, 9.42], [-7.025, 9.411, 9.42], [2.711, 3.862, 9.42], [-2.157, 3.862, 9.42], [-1.182, 7.946, 9.815], [-6.05, 7.946, 9.815], [-6.05, 13.495, 9.815], [-1.182, 2.398, 9.815], [-3.686, 10.72, 9.814], [-8.554, 10.72, 9.814], [1.182, 5.172, 9.814], [-3.686, 5.172, 9.814], [-0.35, 6.066, 10.628], [-5.218, 6.066, 10.628], [-5.218, 11.615, 10.628], [-0.35, 0.518, 10.628], [-4.518, 8.84, 10.628], [-4.518, 14.389, 10.628], [0.35, 3.292, 10.628], [0.35, 8.84, 10.628], [-2.09, 7.79, 11.725], [-2.09, 13.337, 11.722], [-6.959, 13.338, 11.725], [2.779, 7.786, 11.718], [-2.779, 10.561, 11.725], [-7.648, 10.563, 11.723], [2.089, 5.014, 11.722], [-2.78, 5.015, 11.72], [-1.247, 5.916, 12.521], [-1.243, 11.464, 12.522], [-6.115, 11.467, 12.526], [3.623, 5.916, 12.522], [-3.625, 8.693, 12.528], [-3.624, 14.238, 12.521], [1.244, 3.144, 12.526], [1.244, 8.688, 12.517], [-0.268, 9.998, 12.937], [-5.136, 10.001, 12.936], [-5.137, 15.548, 12.936], [-0.266, 4.453, 12.935], [-4.602, 7.226, 12.936], [-4.604, 12.774, 12.936], [0.266, 1.678, 12.937], [0.267, 7.225, 12.936], [-2.947, 9.093, 14.301], [-7.802, 9.105, 14.281], [1.93, 3.563, 14.292], [-2.903, 3.562, 14.262], [-1.934, 6.324, 14.285], [-1.942, 11.884, 14.281], [-6.806, 11.876, 14.292], [2.92, 6.336, 14.279], [-4.723, 10.721, 16.011], [-4.717, 16.286, 15.987], [0.135, 5.166, 16.08], [0.126, 10.705, 15.955], [-0.128, 7.94, 15.96], [-5.004, 7.925, 16.074], [-5.03, 13.5, 16.0], [-0.146, 2.41, 15.994], [-3.553, 9.223, 16.064], [-3.551, 14.798, 16.038], [1.337, 3.684, 16.058], [1.338, 9.254, 16.015], [-1.312, 6.475, 16.041], [-1.353, 11.992, 16.049], [-6.197, 12.012, 16.052], [3.526, 6.478, 16.039], [-2.575, 7.642, 16.891], [-2.639, 13.163, 16.85], [-7.49, 13.183, 16.883], [2.254, 7.654, 16.868], [-2.25, 10.397, 16.888], [-7.12, 10.386, 16.871], [2.624, 4.879, 16.861], [-2.29, 4.878, 16.87], [-4.868, 14.662, 19.235], [-0.934, 17.649, 19.304], [-1.909, 15.09, 19.17], [-6.817, 16.824, 19.214], [-2.94, 19.789, 19.243], [-3.934, 17.23, 19.163], [-8.782, 19.066, 19.174], [-4.87, 22.019, 19.201], [-5.825, 19.424, 19.17], [-10.68, 21.35, 19.14], [-6.803, 24.295, 19.199], [-7.797, 21.676, 19.181], [-12.659, 23.602, 19.172], [-8.774, 26.55, 19.268], [-9.718, 23.95, 19.194], [-3.453, 15.632, 21.524], [-4.41, 13.04, 21.564], [-0.555, 15.999, 21.576], [-5.431, 17.837, 21.52], [-6.403, 15.244, 21.56], [-2.511, 18.212, 21.564], [-7.364, 20.068, 21.516], [-8.334, 17.478, 21.535], [-4.456, 20.435, 21.535], [-9.298, 22.294, 21.507], [-10.284, 19.708, 21.505], [-6.399, 22.663, 21.521], [-11.256, 24.521, 21.514], [-12.203, 21.936, 21.524], [-8.315, 24.887, 21.545], [-2.073, 16.597, 23.875], [-3.047, 14.008, 23.875], [-4.02, 11.419, 23.875], [-4.02, 18.817, 23.875], [-4.994, 16.228, 23.875], [-5.968, 13.638, 23.875], [-5.968, 21.036, 23.875], [-6.941, 18.447, 23.875], [-7.915, 15.858, 23.875], [-7.915, 23.256, 23.875], [-8.888, 20.666, 23.875], [-9.862, 18.077, 23.875], [-9.862, 25.475, 23.875], [-10.836, 22.886, 23.875], [-11.809, 20.296, 23.875], [-4.669, 14.624, 26.228], [-0.775, 17.584, 26.228], [-1.748, 14.994, 26.228], [-6.617, 16.844, 26.228], [-2.722, 19.803, 26.228], [-3.696, 17.214, 26.228], [-8.564, 19.063, 26.228], [-4.669, 22.023, 26.228], [-5.643, 19.433, 26.228], [-10.511, 21.283, 26.228], [-6.617, 24.242, 26.228], [-7.59, 21.653, 26.228], [-12.458, 23.502, 26.228], [-8.564, 26.462, 26.228], [-9.537, 23.872, 26.228]]}, "run_times": ["search of a film's placings with PET-MAD (172 atoms): 68 s on 16 vCPUs (Intel Xeon).", "r²SCAN+rVV10 relaxation of a slab, 5 runs (60 to 172 atoms): 114 to 755 s each on 16 vCPUs (AMD EPYC, Intel Xeon).", "r²SCAN+rVV10 levels of a slab (172 atoms): 387 s on 16 vCPUs (Intel Xeon)."]}